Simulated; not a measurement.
{"formula": "RbK2TlI4", "space_group": "P2/m", "property": "spin–orbit splittings at the band edges", "method": {"name": "r²SCAN with spin–orbit coupling", "program": "dft", "known_error": "In our tests on 11 semiconductors with no atom heavier than tellurium, r²SCAN's split-off energies were typically 5% under the measured ones (in Carrier and Wei, arXiv:cond-mat/0403409), while its gaps are usually too narrow, and its spin splittings have had only one test against measurement (Sakano et al., arXiv:1205.3005)."}, "notes": ["The bands, and so the gap, were made self-consistent with spin–orbit coupling, with no atom moved.", "The crystal has an inversion, which with time reversal keeps every level twofold, so no band's spins are split.", "Coordinates of k are in the reciprocal axes of the conventional cell.", "The remaining notes are on the crystal's structure and ground state.", "Without spin–orbit coupling, the gap in r²SCAN+rVV10 of a halide of Tl or Pb is typically about 10% too narrow.", "With spin–orbit coupling a gap in r²SCAN+rVV10 is usually too narrow, so it needn't be nearer the real one than the gap without."], "caution": "Some of these results are doubtful; see the notes after them.", "structure": {"cell": {"a": 8.643, "b": 4.989, "c": 8.683, "beta": 109.35}, "sites": [["Rb", "1a", 0, 0, 0], ["K", "1f", 0, 0.5, 0.5], ["K", "1g", 0.5, 0, 0.5], ["Tl", "1e", 0.5, 0.5, 0], ["I", "2m", 0.2539, 0, 0.7457], ["I", "2n", 0.2584, 0.5, 0.2582]], "relaxed_in": "r²SCAN+rVV10", "starting_structure": "a calculated one from the Alexandria database"}, "values": {"r²SCAN_gap_without_the_coupling_eV": 3.91, "r²SCAN_gap_with_the_coupling_eV": 3.49, "valence_top_at": "zone-boundary point k = (0, 0, 0.5)", "conduction_bottom_at": "zone-boundary point k = (0.5, 0, 0)", "valence_spin_splitting_meV": 0, "valence_spin_splitting_coefficient_α_eV_Å": 0, "conduction_spin_splitting_meV": 0, "conduction_spin_splitting_coefficient_α_eV_Å": 0}, "ground_state": {"method": "r²SCAN+rVV10", "program": "dft", "energy_above_hull_meV_per_atom": 9, "magnetic_order": "none"}, "notes_on_the_results": {"notes": ["Without the coupling, the conduction edge at the zone-boundary point k = (0.5, 0, 0) has three levels within 1.19 eV. With it, the second pair of levels there lies 977 meV higher than the first, and the third 1.59 eV higher. The closest fit to one threefold level has a split-off energy of 875 meV. That doesn't count as a value, since levels so far apart may be unrelated, and fit by chance.", "Without the coupling, the valence edge isn't a threefold level that lies clear of the other bands, so it gets no split-off energy."]}, "run_times": {"this_property": ["r²SCAN single point, 2 runs (8 atoms): 11 s (32 k-points) and 25 s (120 k-points) on 4 vCPUs (Intel Xeon).", "r²SCAN single point with band energies, 3 runs (8 atoms, 32 k-points): from 28 s (bands at 25 k-points) to 48 s (bands at 69 k-points) on 4 vCPUs (Intel Xeon), summing to 1.9 min.", "r²SCAN+SOC single point with band energies (8 atoms, 32 k-points, with a search for the band edges over many further k-points): 7 s on 16 vCPUs (AMD EPYC).", "Together these used 12 vCPU-minutes."]}}